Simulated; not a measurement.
{"formula": "Li2VSiO5", "space_group": "P4/nmm", "property": "relaxed structure and formation energy", "method": {"name": "r²SCAN+U (U = 1 eV on V)", "program": "dft", "known_error": "On oxides and halides with a U in our tests, it missed measured formation enthalpies by 0.03 eV per atom and volumes by 1% on average. Its competing phases and elements may have used any of our builds. Put on one zero, their energies agreed within 0.13 meV per atom in nine of ten, but about one magnetic run in fifty ended in another state."}, "notes": ["A learned potential took the relaxation's first steps, and DFT finished it. No distortion of lower symmetry was looked for, except any that an order of spins or orbitals brings, so the crystal may be unstable against one.", "The hull is built from a list of measured and predicted phases of these elements, in the same method. Most of those were relaxed by a learned potential and then loosely by DFT, which in a few left the potential's cell as it was.", "The energies of the metals with a U, and of O₂, F₂ and Cl₂, each have a shift that is fitted to measured formation enthalpies.", "A label such as O1 counts that element's sites, in the structure's order.", "The formation energy is relative to bcc Li, V's fitted energy, diamond Si and O₂'s fitted energy.", "Our list of phases has no other structure of this formula, so none was compared.", "Its gap is called direct or indirect in the zone of the magnetic cell, which is twice as large as the crystal's primitive cell and folds its bands.", "In our tests on six oxides and oxyhalides of Ti or V with one d electron, the gap in r²SCAN with a U was 0.1 to 0.7 eV too narrow in three, but about 0.8 too wide in the three whose measured gaps are only 0.1 to 0.2 eV.", "r²SCAN+U can choose the wrong magnetic order, or give one to a crystal that really has none.", "A U can give moments to a compound with one d electron that really has none, as it does the metal SrVO₃, and VO₂, whose ions really pair."], "caution": "Some of these results are doubtful; see the notes after them.", "structure": {"origin_choice": 2, "cell": {"a": 6.339, "c": 4.455}, "sites": [["Li", "4d", 0, 0, 0], ["V", "2c", 0.25, 0.25, 0.4164], ["Si", "2b", 0.75, 0.25, 0.5], ["O", "2c", 0.25, 0.25, 0.784], ["O", "8i", 0.25, 0.5438, 0.2814]], "relaxed_in": "r²SCAN+U (U = 1 eV on V)", "before_relaxation": {"source": "a measured one from the Crystallography Open Database", "space_group": "P4/nmm", "origin_choice": 2, "cell": {"a": 6.355, "c": 4.449}, "sites": [["Li", "4d", 0, 0, 0], ["V", "2c", 0.25, 0.25, 0.4143], ["Si", "2b", 0.75, 0.25, 0.5], ["O", "2c", 0.25, 0.25, 0.7791], ["O", "8i", 0.25, 0.5433, 0.282]]}}, "values": {"formation_energy_eV_per_atom": -2.724, "energy_above_hull_meV_per_atom": 0, "band_gap_eV": 2.27, "gap_is_direct": false, "least_direct_gap_eV": 2.34, "density_g_per_cm3": 3.21, "volume_Å3_per_atom": 9.95, "magnetic_order": "antiferromagnetic", "kind_of_order_is_decided_in_this_method": true, "net_moment_μB_per_formula_unit": 0.0, "dimensions_of_bonding": 3, "is_polar": false, "nearest_neighbours_Å": {"Si–O": 1.63, "V–O": 1.64, "Li–O": 2.04}, "neighbours": {"Li": "6 O (4 at 2.04 and 2 at 2.44 Å) [LiO₆ octahedron, uneven bonds, angles 80 to 100°]", "V": "5 O (1 at 1.64 and 4 at 1.96 Å) [VO₅ square pyramid]", "Si": "4 O at 1.63 Å [SiO₄ tetrahedron]", "O1": "1 V at 1.64 Å and 4 Li at 2.44 Å", "O2": "1 Si at 1.63 Å, 1 V at 1.96 Å and 2 Li at 2.04 Å"}, "shortest_distances_of_other_pairs_Å": {"Li–V": 2.91, "Li–Si": 3.16, "Li–Li": 3.17, "V–Si": 3.19}, "lowest_mixture_of_other_formulas": [{"formula": "LiVSi2O6", "space_group": "C2/c", "share_of_atoms": 0.556, "formation_energy_eV_per_atom": -2.895, "structure_is_from": "the Materials Project"}, {"formula": "Li3VO4", "space_group": "Pmn2_1", "share_of_atoms": 0.444, "formation_energy_eV_per_atom": -2.5, "structure_is_from": "the Materials Project"}], "energy_above_that_mixture_meV_per_atom": -5}, "measured": ["Measured at 293 K: a = 6.355 Å and c = 4.449 Å (Rangan et al., Acta Crystallographica C, 1998; COD 2006996). The relaxed volume is 0.4% smaller. In the measured cell, the relaxed fractional coordinates put every atom within 0.03 Å of its measured place.", "The measured magnetic order is antiferromagnetic, in collinear stripes within each layer, by nuclear magnetic resonance, on single crystals and powders, at low temperature (Melzi et al., arXiv:cond-mat/0101066, 2001).", "The measured ordered moment of its V atoms is 0.63 μB, at 1.44 K, by neutron diffraction, on a powder (from the paper “Direct determination of the magnetic ground state in the square lattice S=1/2 antiferromagnet Li₂VOSiO₄”).", "The measured Néel temperature is about 2.8 K, by heat capacity, on a polycrystal (Melzi et al., arXiv:cond-mat/0101066, 2001).", "The measured direction of the moments is in the basal plane, by magnetic susceptibility, on a single crystal (Melzi et al., arXiv:cond-mat/0101066, 2001).", "The measured Weiss temperature is −8.2 ± 1 K, from the magnetic susceptibility (Melzi et al., arXiv:cond-mat/0101066, 2001).", "A real order can be non-collinear, or repeat over a longer distance than any of the few arrangements that are calculated.", "An ordered moment that is measured by neutrons includes the orbital part, and in an antiferromagnet is lowered by zero-point fluctuations of the spins, while a calculated one is the spin within a sphere.", "Measured: volume 9.98 Å³/atom (293 K, diffraction)."], "notes_on_the_results": {"notes": ["The lowest orders that were compared lie within 1 meV per magnetic atom of each other, so in this method the crystal would order only below about 10 K, if at all, unless other pairs of spins couple more strongly.", "Through its 6 O, Li shares edges with 4 Li and 2 V, and corners with 2 Li (Li–O–Li 134°), 2 V and 4 Si. Through its 5 O, V shares edges with 4 Li, and corners with 4 Li and 4 Si. Through its 4 O, Si shares corners with 8 Li and 4 V.", "The relaxed crystal is itself among the listed phases, one from the Materials Project, and the Materials Project or the COD lists a sample in its space group.", "Occupations of the d shells' natural orbitals, out of 1 for each spin, with U = 1 eV on V: V, majority 0.99, 0.35, 0.27, 0.26 × 2 and minority 0.30, 0.26, 0.21 × 2, 0.09.", "The electrons with a U may settle in several states, and this is the lowest that a search found in this cell."]}, "run_times": {"relaxation_and_ground_state": ["r²SCAN+U single point, 15 runs: from 7 s (18 atoms, 64 k-points, spin-polarised, light settings) to 25 s (18 atoms, 216 k-points, spin-polarised) on 4 vCPUs, summing to 3.1 min.", "r²SCAN+U single point, 3 runs (36 atoms, spin-polarised): from 5 s (24 k-points, light settings) to 13 s (108 k-points) on 16 vCPUs (AMD EPYC), summing to 27 s.", "r²SCAN+U search for the lowest filling of the orbitals, 2 runs (spin-polarised, light settings): 10 s (18 atoms, 16 k-points) and 12 s (36 atoms, 8 k-points) on 4 vCPUs (AMD EPYC).", "r²SCAN+U relaxation (18 atoms, 48 k-points, spin-polarised, 6 steps): 10 s on 16 vCPUs (AMD EPYC).", "r²SCAN+U single point with band energies, 2 runs (36 atoms, 108 k-points, spin-polarised): 12 s (bands at 26 k-points) and 31 s (bands at 53 k-points) on 16 vCPUs (AMD EPYC).", "Together these used 35 vCPU-minutes."]}}